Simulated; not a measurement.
{"property": "binding of a point defect to a dislocation", "host": "BAs", "host_structure": "zinc-blende", "dislocation": "90° Shockley partial", "burgers_vector": "1/6⟨112⟩, 1.95 Å long", "line": "⟨110⟩", "glide_plane": "{111}", "core": "As core", "form": "glide set, with the double-period reconstruction", "defect": "As in place of B", "series": ["Substitutes for B, and its vacancy, at the 90° Shockley partial (As core; double period) in BAs, by defect", "As in place of B at the dislocations of BAs, by dislocation"], "definition": "The defect's energy in the perfect crystal less that at its best place found at the core, each over the same cell without it, so that a positive value means attraction. The defect is defined by the atoms added and removed, and may take any shape. The main value has the Fermi level 15% of the way up each method's own gap, which is about as near to the middle as the clean cores stay neutral in both r²SCAN and HSE06, and on each side the charge that HSE06 makes stable there, among those found. The cores' own bands keep their filling.", "cell": "A periodic cell of 576 atoms, 13.5 Å long along the line, has two straight dislocations of opposite sign, joined by a ribbon of intrinsic stacking fault. Each lies 17 Å from the nearest other, and the cell was strained to cancel its mean stress, except along the line. The two cores are chemically unlike, and can carry opposite charges, which shifts each one's electrostatic potential. One dislocation takes the defect.", "method": "Plane-wave PAW DFT in our DFT code, at 0 K, with no vibrations or spin–orbit coupling. Every run has a cutoff of 330 eV (the middle of its fade, and below the program's default for many elements), with our DFT code's larger frozen core for As, and Gaussian smearing of 0.01 eV. r²SCAN relaxed the structures, at its own lattice. The values in HSE06 and a dielectric-dependent r²SCAN hybrid (10.7% exact exchange, which is 1/ε∞ in r²SCAN) are single points on those. Each supercell's energy follows our DFT code's search for lower electronic states, magnetic ones included. The reference is a perfect supercell of 576 atoms with the same length along the line. Forces are under 0.02 eV/Å, at the k-point (¼, ¼, ¼). Charged cells have Kumagai and Oba's correction, with r²SCAN's static permittivity (a mean of 9.4), and the two cells are aligned by the potential at the atoms farthest from the cores. A charge counts only where our own test finds its carriers bound to the defect, and not spread through the cell or along a core. A carrier that only a hybrid's own relaxation would trap is missed.", "search": "At the core the learned potential PET-MAD made 65 relaxations, from unlike sites and from random leaps. At each charge of the main search another learned potential relaxed 45 starts. DFT relaxed 39 structures: the lowest of those and some sites picked for their strain or bonding, and at other charges its own lowest and some with a bond opened, and some in or beside the form in which the clean core traps a pair of carriers. The perfect crystal was searched likewise, with 9 in DFT.", "known_errors": "This kind of calculation missed its small check against measurements. In Si, r²SCAN binds neutral O 44% and neutral B 90% more strongly than measured, and neutral Au 53% more weakly, though measurements average over sites. A weaker check of sites, mostly against images of nitride alloys, passed with 9 of 10: in eight cases in GaN, AlN and diamond (four from one experiment) r²SCAN puts the solute on the observed side of the core, as its size alone would, and in GaN it picks the dislocation that gathers more Al, but not the one that gathers more Mg. Binding energies in other hosts, and the charge levels, are unchecked. In 15 repeats, a cell with 1.8 times the atoms changed r²SCAN's binding by 0.025 eV (3%) on average, and by up to 0.08 eV (20%) for a charged dopant in GaAs. In 5, a longer line changed it by 0.016 eV (1%) on average. In 29 random cases, two searches from different seeds, one twice as wide and neither with exchanges of atoms, gave main values within 0.05 eV in 25. For a vacancy and an interstitial in SiC they differed by 0.6 and 0.7 eV (19 and 66%). In 6 cases the energy at some charge differed by over 0.1 eV, so the other charges and the levels are less sure. On 67 bindings in 14 semiconductors, r²SCAN in VASP differed by 0.024 eV (2%) on average, and at most by 0.18 eV (43%), for Cu in InP. That leaves out five in which VASP ended in another spin state, and those in which it gave no value. In 58 tests of r²SCAN, PBEsol and RPBE on small cells, these settings gave forces within 0.5% of those at 600 eV with the default cores.", "doubts": ["A charged defect's binding here includes the electrostatic potential of a charged line, which depends on the distance to the other core, and in a real crystal on its screening.", "Some of these results are doubtful; see the notes after them."], "charge": {"at_the_core": -2, "in_the_perfect_crystal": 2}, "binding_energy_eV": {"r²SCAN": 2.15, "HSE06": 1.04, "dielectric-dependent r²SCAN hybrid": 1.32}, "by_charge": {"+2": {"r²SCAN at the core": "4 As at 2.36–2.51 Å, 0.0 μB, and metastable, as freeing carriers to a band gains 0.97 eV", "r²SCAN in the perfect crystal": "4 As at 2.35–2.36 Å, 0.0 μB"}, "+1": {"r²SCAN at the core": "4 As at 2.39–2.63 Å, 1.0 μB, and metastable, as freeing carriers to a band gains 0.62 eV", "r²SCAN in the perfect crystal": "4 As at 2.39–2.40 Å, 1.0 μB"}, "0": {"r²SCAN at the core": "4 As at 2.34–2.39 Å, 0.0 μB, and metastable, as freeing carriers to a band gains 0.21 eV", "r²SCAN in the perfect crystal": "4 As at 2.42–2.44 Å, 0.0 μB"}, "−1": {"r²SCAN at the core": "4 As at 2.34–2.40 Å, 1.0 μB, and metastable, as freeing carriers to a band gains 0.34 eV", "r²SCAN in the perfect crystal": "not calculated"}, "−2": {"r²SCAN at the core": "4 As at 2.35–2.39 Å, 0.0 μB", "r²SCAN in the perfect crystal": "leaves electrons in a band"}}, "charge_levels": {"about": "Transitions between the charges that count, in eV above the perfect crystal's valence edge, so with no shallow, hydrogen-like ones. HSE06 has only the charges that r²SCAN makes stable, or nearly so, in or near its gap, at the core or in the crystal. The core's are given only within the window in which the clean core stays neutral, as judged by the clean array's bands and by opening a bond to trap two carriers. Here it's narrowed by a deeper trap, which separate runs found by relaxing a guest's charged form without the guest.", "r²SCAN": {"crystal's_gap": 1.4, "in_the_perfect_crystal": {"+2/+1": 0.47, "+1/0": 0.93}, "window": [0.11, 0.23], "at_the_core": "none found", "binding_eV_with_the_Fermi_level_at_the_window's_ends": [1.75, 2.23]}, "HSE06": {"crystal's_gap": 1.84, "in_the_perfect_crystal": {"+2/+1": 0.83, "+1/0": 1.29}, "window": [0.13, 0.6], "at_the_core": "none found", "binding_eV_with_the_Fermi_level_at_the_window's_ends": [0.5, 2.33]}}, "by_place": {"about": "r²SCAN's binding at each unlike place that it relaxed, with the charge 0 there and in the perfect crystal. It leaves out 3 where the defect didn't hold that charge or the other dislocation changed, which may be lower.", "columns": ["x from the core's middle (Å)", "y", "the clean site's volume (% over the crystal's)", "nearest atoms", "binding (eV)"], "rows": [[-0.4, -0.1, 1.9, "4 As at 2.34–2.39 Å", 2.5], [2.2, 2.5, 9.9, "4 As at 2.42–2.57 Å", 1.95], [-0.8, 2.6, 7.6, "4 As at 2.38–2.52 Å", 1.77], [-0.9, 2.7, 7.4, "4 As at 2.39–2.54 Å", 1.61], [-2.6, -2.7, -4.3, "4 As at 2.32–2.35 Å", 1.22], [9.1, 8.4, 0.3, "4 As at 2.35–2.36 Å", "between the dislocations"]]}, "structures_in_r²SCAN": {"about": "Of the main states. Atoms are given in Å from the guest, with z along the line, and at the core y normal to {111}. The crystal's nearest neighbours are 2.07 Å apart. A Löwdin charge depends on its basis, and suits only a comparison of the two places.", "clean_core": {"period_ang": 6.77, "in_6.77_ang_of_line": {"rings_of_3_4_5_or_7_atoms": {"5": 4, "7": 8}, "atoms_without_their_four_usual_neighbours": {"As bonded to 1 As and 3 B": 4}}, "shortest_and_longest_bonds_ang": {"B–As": [2.02, 2.24], "As–As": [2.54, 2.55]}, "least_and_greatest_bond_angle_deg": [94, 134]}, "at_the_core": {"ang_from_the_core's_middle": 0.4, "side": "level with its middle", "clean_site's_Voronoi_volume_percent_over_the_crystal's": 1.9, "clean_site's_neighbours": {"As": 4}, "electron's_potential_energy_at_the_clean_site_over_the_far_atoms'_eV": -0.83, "nearest_atoms": "4 As at 2.35–2.39 Å", "ang_off_its_site": 1.3, "host_atoms_that_moved_over_0.3_bonds": 3, "Lowdin_charge_e": 0.21, "moment_added_to_the_cell_muB": 0.0, "charge_correction_eV": 0.37, "atoms": ["As 0.00 0.00 0.00", "As -2.25 -0.67 0.00", "As 1.07 -0.81 1.93", "As 1.07 -0.81 -1.93", "As 0.49 2.34 0.00", "B 0.69 -2.81 1.72", "B 0.69 -2.81 -1.72", "B -0.54 2.88 1.72", "B -0.54 2.88 -1.73", "As 3.33 -0.76 0.00", "B -2.95 0.13 -1.73", "B -2.95 0.13 1.74", "B -0.02 0.04 3.44", "B -0.02 0.04 -3.44", "B -2.19 -2.72 0.00"]}, "in_the_perfect_crystal": {"nearest_atoms": "4 As at 2.35–2.36 Å", "ang_off_its_site": 0.0, "host_atoms_that_moved_over_0.3_bonds": 0, "Lowdin_charge_e": 0.21, "moment_added_to_the_cell_muB": 0.0, "charge_correction_eV": 0.36, "atoms": ["As 0.00 0.00 0.00", "As 1.11 -0.79 1.92", "As 1.11 -0.79 -1.92", "As 0.00 2.36 0.00", "As -2.22 -0.79 0.00", "B -0.01 0.01 -3.44", "B -0.01 0.01 3.44", "B -2.98 0.01 -1.73", "B -2.98 0.01 1.73", "B -1.00 2.81 -1.73", "B -1.00 2.81 1.73", "B -1.98 -2.83 0.00", "B 2.01 2.81 0.00", "B 3.00 0.01 -1.71", "B 3.00 0.01 1.71", "B 0.99 -2.83 1.71", "B 0.99 -2.83 -1.71"]}}, "notes_on_the_results": {"doubts": ["With the guest replaced by B again, with or without one displaced atom put back on its site, the dislocation relaxed up to 0.07 eV below the clean cell in r²SCAN. In every method such a fall is taken off the binding of each state whose core has changed in that way, which the main one's hasn't. A state that is only about halfway there is unsure by the whole fall, and a level includes any difference between its two charges' falls.", "Atoms over two bonds from the defect moved by up to 1.3 Å, so the core has shifted or been rebuilt, and the value holds for one defect in each 14 Å of line.", "Our DFT code warned of gap_may_close in HSE06 and the dielectric-dependent r²SCAN hybrid.", "At the charge −2 or −3 the core has rebonded along the cell's whole length, and holds the added electrons in a band of its own, so the values that rest on that state are those of a row of such defects."]}, "run_times": ["r²SCAN relaxation of the host alone in the dipole's cell, with a search for lower electronic states, in our DFT code (576 atoms): 20 s on one H100.", "a search of a defect's sites and shapes, with the learned potential PET-MAD, 2 runs (576 atoms): 192 to 342 s each on 16 vCPUs (AMD EPYC 9755, Intel Xeon).", "r²SCAN relaxation of the defect in the dipole's cell, with a search for lower electronic states, in our DFT code, 39 runs (576 atoms): 22 to 95 s each on one H100.", "relaxations with a learned potential, and not DFT, 9 runs (576 atoms): 3 to 15 s each on one shared H100.", "r²SCAN relaxation of the host after the guest has left, in the dipole's cell, with a search for lower electronic states, in our DFT code, 8 runs (576 atoms): 25 to 67 s each on one H100.", "HSE06 single point of the defect in the dipole's cell, with a search for lower electronic states, in our DFT code, 4 runs (576 atoms): 35 to 46 s each on one H100.", "HSE06 single point of the host alone in the dipole's cell, with a search for lower electronic states, in our DFT code (576 atoms): 34 s on one H100.", "r²SCAN relaxation of carriers that the clean core traps, in the dipole's cell, with a search for lower electronic states, in our DFT code, 2 runs (576 atoms): 22 s each on one H100.", "HSE06 single point of carriers that the clean core traps, in the dipole's cell, with a search for lower electronic states, in our DFT code (576 atoms): 34 s on one H100.", "dielectric-dependent r²SCAN hybrid single point of the defect in the dipole's cell, with a search for lower electronic states, in our DFT code (576 atoms): 45 s on one H100.", "dielectric-dependent r²SCAN hybrid single point of the host alone in the dipole's cell, with a search for lower electronic states, in our DFT code (576 atoms): 42 s on one H100.", "r²SCAN relaxation of the host alone in the perfect supercell, with a search for lower electronic states, in our DFT code (576 atoms): 20 s on one H100.", "r²SCAN relaxation of the defect in the perfect supercell, with a search for lower electronic states, in our DFT code, 9 runs (576 atoms): 19 to 44 s each on one H100.", "HSE06 single point of the defect in the perfect supercell, with a search for lower electronic states, in our DFT code, 3 runs (576 atoms): 36 to 40 s each on one H100.", "HSE06 single point of the host alone in the perfect supercell, with a search for lower electronic states, in our DFT code (576 atoms): 38 s on one H100.", "dielectric-dependent r²SCAN hybrid single point of the defect in the perfect supercell, with a search for lower electronic states, in our DFT code (576 atoms): 44 s on one H100.", "dielectric-dependent r²SCAN hybrid single point of the host alone in the perfect supercell, with a search for lower electronic states, in our DFT code (576 atoms): 47 s on one H100."]}